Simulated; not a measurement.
{"film": "amorphous In–Ga–Zn oxide (In:Ga:Zn = 1:3:2)", "defect": "an oxygen vacancy", "method": "Plane-wave PAW DFT in VASP 6.6.1, with the potentials In_d, Ga_d_GW, Zn, O and H, at 450 eV, in a periodic amorphous cell of about 72 metal atoms, made self-consistent at the one k-point (¼, ¼, ¼). Each run begins with a rough one in PBEsol, which in a charged cell gives a BRMIX warning, as it starts from neutral atoms. Every run is a single point at a structure that r²SCAN relaxed in our DFT code, in a cell that a learned potential had quenched. A defect's structure is a minimum from a search about one site. It needn't be the lowest there, nor its charge the stable one. The cell has one defect for about 100 O, and a uniform background cancels any charge. Its O are matched to the perfect film's by the least movement, which also names any vacant site, and a distance from the defect is from the nearest of that site and its H. r²SCAN and LAK are meta-GGAs, and HSE06 is a screened hybrid. A shift is a core electron's binding energy, as XPS sees it, less its element's mean in the perfect cell. An initial-state shift has no hole, and is that of the depth of r²SCAN's 1s level, for the metals too. A shift with the hole comes from the cost in total energy of taking an electron from one atom's O 1s, In 3d, Ga 2p or Zn 2p shell and out of the cell, while the valence electrons relax, without spin, and the atoms and the other core electrons are held. That cost less the 1s level's depth is set against its mean over eight O, or two atoms of that metal, drawn at random from the perfect cell, and the difference is added to the initial-state shift. A defect's cell is aligned with the perfect one on the levels of the half of the atoms that lie furthest from the defect. The atoms described are any hydroxyl's O, the nearest metal to any H on metal and, where electrons are trapped, the nearby metal or pair of metals whose spheres gain most s electrons in r²SCAN. Beside an H, those must also match the metals that hold the electrons in our DFT code. If that leaves no O or no metal, the most changed one is added, which is that within 4 Å whose 1s level the defect moves most, up or down. In, Ga and Zn count as bonded to O within 2.65, 2.35 and 2.5 Å, and to H within 2.45, 2.2 and 2.25, and H to O within 1.3.", "film's_making": "The film is modelled by 8 cubic, periodic and stoichiometric cells of 168 atoms, with no surface and no hydrogen of their own. A learned potential cooled each from a melt, at 10 K/ps from 1,900 to 700 K, at no pressure. r²SCAN relaxed the cells to zero pressure, though a cube keeps a shear stress of about 1 GPa, and aged them: it put a vacancy (neutral, and +2) or a proton at each O, or a hydride beside each metal atom, relaxed, undid that and relaxed again, and kept any form that was over 0.04 eV lower with no O–O or metal–metal bond. A wider search can still find lower ones. A sputtered or ALD film isn't made so, and its structure may differ.", "known_errors": "An initial-state shift can have the wrong sign beside a defect: in our first 450 or so defects, r²SCAN's hole added 0.4 to 1.0 eV at a hydroxyl, and took 0.3 to 1.0 eV from a metal with trapped electrons, 0.2 ± 0.1 from a hydride's metal and 0.1 ± 0.2 from an O beside a vacancy. Beside a charged defect that was alone, with no free carriers, the shifts would be roughly 0.2 eV higher for each positive charge and lower for each negative one, which can be 100% of them, and that isn't added. The few drawn atoms leave the zero of the shifts with a hole unsure by about 0.04 eV, or 8% of a shift of 0.5 eV. In five defects' cells, a cutoff of 600 eV or four k-points moved r²SCAN's shifts by at most 0.01 eV, or 2% of their mean size. Between gases, such shifts were within about 5% of those of PySCF with all electrons, though each metal had only two or three gases. No larger cell was tried, and no second code has repeated a film.", "lab_check": "Against hydroxyls' measured O 1s shifts in eight crystalline hydroxides and oxyhydroxides, r²SCAN's were 14% (0.16 eV) off on average, mostly too small, which passes our bar of 25%. LAK's and HSE06's were 12% off. In amorphous InGaZnO₄, ZnGa₂O₄ and ZnAl₂O₄, seven separations of O 1s from a metal's line, less the same in that metal's own oxide, were 92% (0.23 eV) off in r²SCAN, which misses that bar, though the sources themselves scatter by 0.1 to 0.3 eV. The shifts of metal–metal bonds in GaSe and InSe had the right sign and were 33% too small, but are too few for a test. No shift at a vacancy or a hydride was checked.", "series": "XPS shifts: oxygen vacancies in amorphous In–Ga–Zn oxide (In:Ga:Zn = 1:3:2)", "cell": {"name": "cell 6, site 134", "atoms_with_no_defect": "In12 Ga36 Zn24 O96", "side_Å": 12.77, "film's_density_g/cm³": 5.48}, "charge": "+2", "metals_about_the_vacant_site_in_the_perfect_film": "Ga2Zn", "atoms_within_4_Å_of_the_defect_or_described_below,_by_their_numbers_in_this_cell,_xyz_in_Å": "the vacant site: 0.00 0.00 0.00; Ga 15: -0.28 0.34 -1.88; O 97: 1.00 1.49 -0.92; Zn 53: -2.00 0.37 0.62; O 107: -1.93 0.95 -1.30; Ga 38: 0.55 2.52 0.58; O 151: -0.93 -1.34 -2.25; O 159: 1.03 1.66 2.09; O 164: -1.31 2.45 0.76; O 138: 2.59 -1.24 0.92; O 155: -2.68 -1.37 0.00; O 75: -0.15 -2.98 0.55; Ga 16: 1.35 -2.50 1.42; O 129: -2.01 0.45 2.53; Zn 67: -1.55 -2.78 -0.87; O 93: 0.79 -1.41 2.94; O 146: 0.54 1.03 -3.35; In 1: -0.12 0.53 3.52; Ga 22: 1.84 2.05 -2.53; O 99: 2.84 -1.09 -2.20; Zn 55: -3.17 -0.49 -2.12", "atoms": [{"line": "O 1s of atom 75", "is": "the most changed O within 4 Å", "neighbours_(and_how_many_O_each_metal_has)": "Ga at 1.80 Å (5 O), Zn at 2.00 Å (5 O), In at 2.12 Å (5 O)", "from_the_defect_Å": 3.04, "in_the_perfect_film": "Ga at 1.88 Å (4 O), Ga at 2.00 Å (4 O), Zn at 2.12 Å (5 O), In at 2.29 Å (5 O)", "moved_from_there_Å": 0.48, "initial-state_shift_in_r²SCAN_eV": -0.07, "of_which_the_change_from_the_perfect_film_eV": -0.8, "shift_with_the_hole_eV": {"r²SCAN": -0.19, "LAK": -0.17, "HSE06": -0.18}}, {"line": "Zn 2p of atom 53", "is": "the most changed metal within 4 Å", "neighbours": "O at 1.92, 1.97, 2.00 and 2.20 Å; nearest metal Ga at 2.89 Å", "from_the_defect_Å": 2.12, "in_the_perfect_film": "O at 1.95, 1.99, 1.99, 2.10 and 2.33 Å; nearest metal Ga at 2.75 Å", "moved_from_there_Å": 0.17, "initial-state_shift_in_r²SCAN_eV": 0.81, "of_which_the_change_from_the_perfect_film_eV": 0.88, "shift_with_the_hole_eV": {"r²SCAN": 0.77, "LAK": 0.8, "HSE06": 0.77}}], "other_atoms_within_4_Å": {"columns": "the atom (and its neighbours), its distance from the defect in Å, its initial-state shift in r²SCAN, and the change in that from the perfect film, in eV", "rows": ["Ga 15 (4 O) 1.93 0.55 0.35", "O 97 (Ga3, was Ga2Zn) 2.01 0.75 0.79", "O 107 (InGaZn2) 2.51 0.36 0.39", "Ga 38 (4 O) 2.64 0.06 0.14", "O 151 (InGaZn2) 2.78 0.23 -0.07", "O 159 (InGa2) 2.86 -0.03 0.25", "O 164 (InGaZn2) 2.88 0.36 0.23", "O 138 (In2Ga) 3.01 -0.32 0.14", "O 155 (GaZn3, was GaZn2) 3.01 -0.02 0.26", "Ga 16 (5 O, was 4 O) 3.17 0.16 0.11", "O 129 (InGaZn2) 3.26 0.29 0.14", "Zn 67 (5 O) 3.30 -0.09 -0.24", "O 93 (In2Ga2) 3.35 0.02 -0.38", "O 146 (Ga3) 3.54 0.16 -0.47", "In 1 (6 O) 3.57 0.06 0.13", "Ga 22 (4 O) 3.74 0.46 0.37", "O 99 (InGaZn) 3.75 -0.20 0.26", "Zn 55 (6 O, was 5 O) 3.84 0.03 0.09"]}, "initial-state_shifts_in_r²SCAN_of_the_cell's_95_O": {"mean_change_from_the_perfect_film_of_the_12_within_4_Å_eV": 0.06, "greatest_eV": {"here": 0.78, "at_the_same_sites_in_the_perfect_film": 0.85}, "number_over_+0.8_eV": {"here": 0, "at_the_same_sites_in_the_perfect_film": 1}}, "rough_addition_to_the_shifts_beside_the_defect_if_it_were_alone,_with_no_background_or_free_carriers,_as_a_point_charge_in_the_film's_calculated_static_permittivity_eV": 0.46, "mean_seconds_for_one_hole_on_16_vCPUs,_with_the_last_two_starting_from_r²SCAN's_orbitals": {"the start in PBEsol": 293, "r²SCAN": 496, "LAK": 458, "HSE06": 3302}, "run_times": ["r²SCAN ground state, with core levels and field gradients, in VASP, 2 runs (167 to 168 atoms): 617 to 1,169 s each on 16 vCPUs (AMD EPYC, Intel Xeon).", "single points with a core hole in r²SCAN, then LAK, then HSE06, in VASP, 2 runs (167 atoms): 3,840 to 5,260 s each on 16 vCPUs (AMD EPYC).", "LAK ground state, with core levels and field gradients, in VASP (167 atoms): 533 s on 16 vCPUs (AMD EPYC).", "HSE06 ground state, with core levels and field gradients, in VASP (167 atoms): 2,769 s on 16 vCPUs (AMD EPYC)."]}